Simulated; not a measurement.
{"formula": "LiSiBS4", "space_group": "I-4", "property": "band gap", "method": {"name": "HSE06, without phonons or spin–orbit coupling, but for the values that name the coupling", "program": "dft", "known_error": "In our tests on crystals other than halides to which it gave 4 to 6 eV, HSE06 missed 14 measured band gaps by 0.4 eV on average, nearly always too narrow, and 28 edges of absorption by as much, either way."}, "structure": {"cell": {"a": 5.495, "c": 8.503}, "sites": [["Li", "2a", 0, 0, 0], ["Si", "2b", 0, 0, 0.5], ["B", "2c", 0, 0.5, 0.25], ["S", "8g", 0.194, 0.2639, 0.3636]], "relaxed_in": "r²SCAN", "starting_structure": "a calculated one from the Open Quantum Materials Database"}, "values": {"band_gap_eV": 4.06, "gap_type": "direct", "valence_top_at": "Γ", "conduction_bottom_at": "Γ", "least_direct_gap_eV": 4.06, "band_gap_with_spin_orbit_eV": 4.05}, "ground_state": {"method": "r²SCAN", "program": "dft", "energy_above_hull_meV_per_atom": 18, "band_gap_eV": 3.46, "magnetic_order": "none"}, "notes_on_the_results": {"notes": ["The gap with spin–orbit coupling is HSE06's, less the 0.01 eV that the coupling takes from the gap in r²SCAN on this structure."]}, "run_times": {"this_property": ["HSE06 single point with band energies (7 atoms, 4×4×4 k-mesh, bands at 3 k-points): 8 s on 16 vCPUs (Intel Xeon).", "r²SCAN+SOC single point with band energies (7 atoms, 75 k-points, with a search for the band edges over many further k-points): 9 s on 16 vCPUs (Intel Xeon).", "Together these used 4.5 vCPU-minutes.", "Of these, the runs added for a study of the band edges with spin–orbit coupling (methods run: r²SCAN+SOC) used 2.4 vCPU-minutes.", "A calculation may also rest on runs that weren't added for it."]}}